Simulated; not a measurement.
{"formula": "Ba3NpPu2O9", "space_group": "P-3m1", "property": "electric field gradients and quadrupole couplings", "method": {"name": "r²SCAN+U (U = 1 eV on Np and 1 eV on Pu)", "program": "dft", "known_error": "In our tests on 74 crystals, none a known magnet or with a U, 83 quadrupole couplings lay typically 10% from the measured ones, but small ones can be far off, and in four salts with nearly degenerate d orbitals Fe's Mössbauer splittings were mostly 1.6 to 3 times too large."}, "notes": ["The gradients are for atoms at rest. Vzz is the tensor's principal value of largest size. A coupling is the size of eQVzz/h, for the isotope's tabulated quadrupole moment Q (Stone, IAEA, INDC(NDS)-0833, 2021). A site's number counts its element's sites in the structure's order.", "Spin–orbit coupling is left out, which can move the gradients at and beside Np and Pu. In our tests it moved some heavy elements' by next to nothing, and Bi's in Bi₂Se₃ by over half.", "The gradients are those of the magnetic state, whose order, uneven filling of the orbitals or slight distortion can give a site a gradient or an asymmetry that the structure's symmetry forbids. Where it makes a site's atoms differ, the largest is given. An NQR line leaves out the hyperfine field of that order, which would split it.", "The remaining notes are on the crystal's structure and ground state.", "The ground state's moments on neptunium and plutonium are the spins alone, without the orbital moments that spin–orbit coupling brings. The real moments on neptunium and plutonium, and their order, may be quite different, or they may vanish.", "r²SCAN+U can choose the wrong magnetic order, or give one to a crystal that really has none."], "caution": "The crystal's structure or ground state is in some doubt; see the notes after the results.", "values": {"sites": {"Ba1": {"Vzz_1e21_V_per_m2": 1.21, "asymmetry": 0.0, "isotope": "137Ba", "quadrupole_coupling_size_MHz": 6.89, "highest_NQR_line_MHz": 3.44}, "Ba2": {"Vzz_1e21_V_per_m2": -0.24, "asymmetry": 0.0, "isotope": "137Ba", "quadrupole_coupling_size_MHz": 1.35, "highest_NQR_line_MHz": 0.675}, "Np": {"Vzz_1e21_V_per_m2": null}, "Pu": {"Vzz_1e21_V_per_m2": null}, "O1": {"Vzz_1e21_V_per_m2": -1.19, "asymmetry": 0.76, "Vzz_axis": "at 18° to its shortest bond (to Pu)", "isotope": "17O", "quadrupole_coupling_size_MHz": 0.738, "highest_NQR_line_MHz": 0.203}, "O2": {"Vzz_1e21_V_per_m2": -1.31, "asymmetry": 0.34, "Vzz_axis": "along its bonds to Np and Pu", "isotope": "17O", "quadrupole_coupling_size_MHz": 0.811, "highest_NQR_line_MHz": 0.238}}}, "structure": {"cell": {"a": 6.245, "c": 7.7}, "sites": [["Ba", "1a", 0, 0, 0], ["Ba", "2d", "1/3", "2/3", 0.334], ["Np", "1b", 0, 0, 0.5], ["Pu", "2d", "1/3", "2/3", 0.8335], ["O", "3e", 0.5, 0, 0], ["O", "6i", 0.1677, 0.8323, 0.6658]], "relaxed_in": "r²SCAN+U (U = 1 eV on Np and 1 eV on Pu)", "starting_structure": "a calculated one from the Alexandria database"}, "ground_state": {"method": "r²SCAN+U", "program": "dft", "energy_above_hull_meV_per_atom": 44, "magnetic_order": "antiferromagnetic"}, "notes_on_the_results": {"notes": ["In 10²¹ V/m², Vzz comes out as +3.28 (asymmetry 0.00) at Np and −17.5 (asymmetry 0.00) at Pu. That isn't given as a value, since the f shell may be partly filled, and this calculation can't be relied on for which of its orbitals are filled.", "By Löwdin's projections, O1's p orbital along the axis of Vzz holds 1.61 electrons, and the two across it 1.63 each on average; O2's p orbital along the axis of Vzz holds 1.60 electrons, and the two across it 1.64 each on average. These counts move charge from anions to cations, so they compare only between sites with like neighbours, and to about 0.03 electron. In our tests an imbalance of under 0.2 electron followed the gradient poorly.", "The remaining notes are on the crystal's structure and ground state.", "The electrons with a U may settle in several states, and this is the lowest that a search found in this cell."]}, "run_times": {"this_property": ["r²SCAN+U single point with electric field gradients (30 atoms, 72 k-points, spin-polarised): 56 s on 16 vCPUs (AMD EPYC).", "r²SCAN+U single point (30 atoms, 72 k-points, spin-polarised): 47 s on 16 vCPUs (AMD EPYC).", "Together these used 27 vCPU-minutes."]}}